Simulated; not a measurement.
{"material": "amorphous SiO₂/largely crystalline HfO₂ with an oxide layer of 75% Zr and 25% P", "family": "dipole layers between amorphous silica and largely crystalline hafnia", "design": {"dopant": "P", "codopant": "Zr", "share": 75}, "added_cations_1e14_per_cm2": {"P": 1.81, "Zr": 5.44}, "method": "Learned potentials made this structure. NEP89 quenched the two films, and PET-MAD relaxed them, and then, with every mass set to 25 u, melted the middle of the stack at 5000 K, held it at 3200 K for 4.5 ps, cooled it to 1400 K in 9 ps and then to 100 K, and relaxed it. r²SCAN at 500 eV (PAW, Γ point, dipole correction) then relaxed it for up to 12 steps, towards 0.12 eV/Å. Atoms tagged 0 stayed where the potentials put them, and those tagged 2 moved as one body. The undoped stacks' and crystalline oxides' values were calculated beforehand in the DFT code, with the same PAW files. A threshold shift is the vacuum step of a blank, which is the same stack with a layer of HfO₂, less this stack's. In trials with P alone, no chain of bonds joined the silica to the hafnia in 3 of 16 cells. The shift of such a cell is that of two separate faces with the oxide between them, and not of a bonded gate stack.", "check_against_measurements": "This method missed its check: for six elements, differences between mean shifts were 0.32 V off, where 0.25 was allowed and predicting no change gives 0.44. That supports a large change's direction, and not its size. The other quantities are unchecked. No measured shift was compared for P. No measured shift was compared for Zr.", "limits": "There is no silicon channel, gate metal or fixed charge, and the layer was put at the interface by hand. The potentials have no explicit long-range electrostatics. PET-MAD's energies favour large dipoles more than r²SCAN's do, so it probably exaggerates differences between layers. The slab's free faces can set its gap. The melt's height is fixed by an assumed volume for each oxide, which the added thickness mostly repeats.", "note": "This is one small glass. Its step scatters from glass to glass by 0.6 to 1.2 V, depending on the layer, so only the mean of many is a prediction. A state's shares are as the DFT code divides it among the atoms, and another division would give other shares.", "zero_of_the_shifts": "The blank only adds HfO₂ to HfO₂, which should shift nothing, yet its vacuum step lies 0.26 ± 0.05 V from that of the stack with no layer, for an unknown cause. So the zero of these shifts is unsure by about that much, and those from the blank were mostly more negative than the measured ones. This layer's mean shift is negative from the blank and positive from the stack with no layer, so the calculation doesn't show which way it moves a threshold.", "threshold_shift_of_all_cells_V": {"mean": -0.114, "standard_error": 0.075, "cells": 125, "mean_from_the_stack_with_no_layer": 0.138}, "r2SCAN": {"vacuum_step_hafnia_less_silica_eV": -2.319, "slab_gap_eV": 3.592, "highest_filled_state_shares": {"O": 0.94, "Si": 0.02, "Hf": 0.02, "Zr": 0.03, "P": 0.0}, "lowest_empty_state_shares": {"O": 0.39, "Si": 0.0, "Hf": 0.61, "Zr": 0.0, "P": 0.0}, "threshold_shift_V": 1.174, "largest_force_left_eV_per_angstrom": 0.044, "dopants": {"P": {"effective_coordination_number": 3.91, "oxygen_bond_angstrom": 1.544, "share_of_its_oxygens_on_Si": 0.12, "share_of_its_oxygens_on_Hf": 0.62}, "Zr": {"effective_coordination_number": 5.61, "oxygen_bond_angstrom": 2.113, "share_of_its_oxygens_on_Si": 0.39, "share_of_its_oxygens_on_Hf": 0.61}}, "Si_O_Si_bridges": 40, "oxygens_on_one_Si": 16, "O_O_bonds": 0}, "structure_from_the_learned_potentials": {"cell_angstrom": [10.5, 10.5, 29.0], "elements": "O O O O O O O O O Si O O Si Si O Si Si Si O O O O O O O Si O O O O O Si O O O O O O O O O O Si Si Si O Si O O O Si O O O Si Si O O Si Si Si O Si O Si Si O O Si O Si Si O Hf O O Hf Hf Hf O O Hf Hf O O O O Hf O O O O Hf Hf Hf Hf Hf O O O O Hf Hf O O O Hf O Hf O O O Hf Hf O O Hf O O Hf O Hf O O O Hf Hf O O O O O O Hf O O O O O O O O O O O O Zr O O Zr Zr O O Zr Zr O O O O O P O P O O Zr O O O", "tags": "0110111011010100010100100010011100100001110011011111110100010000010011112111221212211112112211111122211222221222112122222212122111112212221211111111111111111111111111111", "positions_angstrom": [[2.528, 2.356, 7.693], [2.236, 7.666, 11.01], [9.399, 0.524, 10.449], [9.384, 2.866, 5.42], [3.194, 3.12, 11.813], [8.93, 3.068, 11.598], [7.867, 9.871, 15.785], [5.701, 1.542, 8.078], [5.096, 1.561, 10.563], [2.25, 8.463, 9.585], [9.777, 0.232, 5.69], [0.717, 4.117, 11.833], [1.121, 2.605, 8.467], [0.786, 1.049, 14.056], [4.651, 5.591, 5.15], [5.046, 5.304, 8.304], [5.757, 1.38, 6.465], [9.907, 9.642, 9.707], [10.267, 6.33, 7.505], [7.394, 0.788, 12.046], [6.161, 8.542, 7.808], [0.676, 4.146, 8.31], [3.658, 9.265, 13.139], [8.3, 8.687, 6.138], [2.06, 7.514, 8.291], [2.782, 2.344, 6.074], [4.414, 1.266, 13.226], [6.246, 7.569, 5.365], [6.214, 5.723, 7.273], [9.32, 8.276, 10.426], [1.043, 9.563, 9.708], [9.68, 4.528, 11.337], [2.756, 3.814, 5.386], [6.211, 10.37, 5.991], [7.448, 2.254, 9.757], [10.495, 1.789, 7.625], [9.468, 9.701, 8.144], [2.093, 6.323, 5.981], [4.251, 1.66, 5.852], [3.699, 9.083, 9.174], [1.322, 2.269, 10.03], [5.764, 9.058, 10.482], [6.706, 8.83, 6.311], [8.045, 3.649, 6.006], [3.035, 9.528, 14.658], [5.342, 3.578, 13.739], [3.29, 5.213, 5.969], [9.531, 5.994, 12.052], [0.992, 1.635, 12.548], [4.896, 6.688, 9.202], [3.917, 2.83, 13.336], [5.461, 3.979, 9.186], [7.24, 7.03, 11.725], [2.062, 0.287, 14.599], [1.117, 7.121, 7.02], [8.319, 1.653, 10.964], [1.428, 1.684, 5.425], [7.371, 4.934, 5.178], [9.78, 4.975, 8.272], [1.648, 2.751, 11.544], [6.162, 5.963, 5.667], [6.855, 2.518, 6.03], [9.676, 9.382, 6.573], [8.59, 4.231, 7.446], [10.389, 1.69, 5.994], [5.192, 8.333, 9.152], [3.717, 4.89, 7.499], [0.492, 8.458, 6.328], [6.173, 7.498, 12.839], [9.343, 4.997, 9.816], [5.858, 2.4, 9.42], [8.819, 7.459, 11.771], [3.661, 9.288, 23.85], [2.877, 7.307, 12.832], [2.214, 0.808, 18.034], [9.327, 8.32, 18.234], [1.912, 2.887, 23.42], [1.912, 8.136, 23.417], [3.687, 4.517, 18.209], [7.164, 6.847, 23.786], [3.773, 9.603, 16.11], [3.661, 5.472, 22.319], [5.412, 8.136, 23.418], [7.551, 2.996, 16.609], [3.389, 4.684, 16.369], [2.111, 3.456, 18.84], [8.813, 5.267, 18.299], [0.165, 0.223, 22.319], [0.196, 6.091, 20.014], [2.107, 6.026, 18.099], [0.16, 4.038, 23.843], [5.41, 9.603, 22.03], [3.53, 9.928, 18.051], [5.645, 1.469, 19.676], [5.433, 6.986, 19.761], [8.078, 10.095, 13.759], [9.001, 1.649, 19.646], [3.632, 5.758, 20.198], [0.163, 6.848, 23.786], [3.663, 1.598, 23.792], [1.912, 4.352, 22.028], [7.271, 9.375, 17.664], [2.244, 6.298, 15.918], [8.914, 9.607, 22.026], [1.914, 1.625, 21.838], [8.915, 6.878, 21.832], [8.912, 2.885, 23.413], [0.163, 9.29, 23.844], [1.708, 1.679, 19.72], [7.159, 4.036, 23.839], [5.408, 1.624, 21.832], [7.163, 1.597, 23.783], [8.744, 6.785, 19.642], [2.069, 7.108, 19.72], [5.412, 6.875, 21.834], [3.831, 8.24, 19.295], [5.41, 2.886, 23.413], [8.911, 4.355, 22.025], [8.917, 1.627, 21.83], [0.161, 5.472, 22.318], [1.914, 6.874, 21.834], [7.162, 0.22, 22.317], [7.342, 2.871, 19.547], [3.662, 4.039, 23.845], [1.891, 5.785, 13.951], [7.161, 5.472, 22.317], [3.662, 0.221, 22.323], [0.144, 0.449, 20.178], [0.702, 4.808, 16.239], [5.533, 10.447, 18.197], [7.123, 5.696, 20.227], [3.701, 0.684, 20.116], [1.915, 9.6, 22.026], [8.913, 8.139, 23.414], [8.99, 8.479, 12.994], [3.662, 6.847, 23.789], [0.162, 1.597, 23.789], [5.409, 4.353, 22.023], [7.073, 8.101, 19.338], [7.162, 9.288, 23.843], [7.241, 0.418, 20.282], [4.432, 6.83, 15.569], [0.285, 2.174, 15.15], [2.252, 8.086, 14.679], [6.486, 7.682, 16.69], [6.626, 6.855, 14.303], [6.958, 4.219, 18.078], [7.847, 1.619, 14.548], [5.069, 3.027, 18.475], [9.107, 1.235, 16.212], [0.661, 4.087, 14.389], [1.338, 8.713, 18.572], [4.734, 6.859, 12.53], [7.242, 3.558, 14.646], [0.221, 4.262, 18.308], [0.544, 7.535, 16.558], [0.009, 10.039, 16.835], [6.304, 9.118, 13.151], [8.326, 0.545, 18.016], [10.482, 3.082, 20.029], [0.183, 8.69, 17.464], [9.883, 2.515, 17.744], [5.932, 6.647, 15.695], [5.418, 5.67, 18.301], [6.478, 5.223, 16.037], [5.285, 0.076, 11.872], [9.968, 0.131, 14.138], [2.561, 3.131, 14.205], [9.074, 4.198, 14.194]]}, "structure_after_r2SCAN": {"cell_angstrom": [10.5, 10.5, 29.0], "elements": "O O O O O O O O O Si O O Si Si O Si Si Si O O O O O O O Si O O O O O Si O O O O O O O O O O Si Si Si O Si O O O Si O O O Si Si O O Si Si Si O Si O Si Si O O Si O Si Si O Hf O O Hf Hf Hf O O Hf Hf O O O O Hf O O O O Hf Hf Hf Hf Hf O O O O Hf Hf O O O Hf O Hf O O O Hf Hf O O Hf O O Hf O Hf O O O Hf Hf O O O O O O Hf O O O O O O O O O O O O Zr O O Zr Zr O O Zr Zr O O O O O P O P O O Zr O O O", "tags": "0110111011010100010100100010011100100001110011011111110100010000010011112111221212211112112211111122211222221222112122222212122111112212221211111111111111111111111111111", "positions_angstrom": [[2.528, 2.356, 7.693], [2.348, 7.851, 10.927], [9.552, 0.647, 10.364], [9.384, 2.866, 5.42], [3.415, 3.257, 11.667], [9.082, 3.137, 11.547], [8.168, 10.12, 15.63], [5.701, 1.542, 8.078], [5.207, 1.62, 10.537], [2.325, 8.576, 9.47], [9.777, 0.232, 5.69], [0.895, 4.201, 11.761], [1.121, 2.605, 8.467], [1.05, 1.183, 13.947], [4.651, 5.591, 5.15], [5.046, 5.304, 8.304], [5.757, 1.38, 6.465], [10.051, 9.756, 9.644], [10.267, 6.33, 7.505], [7.553, 0.873, 11.937], [6.161, 8.542, 7.808], [0.676, 4.146, 8.31], [3.89, 9.47, 12.936], [8.3, 8.687, 6.138], [2.06, 7.514, 8.291], [2.782, 2.344, 6.074], [4.627, 1.418, 13.188], [6.246, 7.569, 5.365], [6.214, 5.723, 7.273], [9.582, 8.387, 10.407], [1.181, 9.737, 9.548], [9.829, 4.613, 11.322], [2.756, 3.814, 5.386], [6.211, 10.37, 5.991], [7.548, 2.34, 9.679], [10.495, 1.789, 7.625], [9.468, 9.701, 8.144], [2.093, 6.323, 5.981], [4.251, 1.66, 5.852], [3.77, 9.141, 9.014], [1.424, 2.308, 10.008], [5.761, 9.056, 10.479], [6.706, 8.83, 6.311], [8.045, 3.649, 6.006], [3.37, 9.738, 14.496], [5.619, 3.752, 13.523], [3.29, 5.213, 5.969], [9.775, 6.11, 11.996], [1.306, 1.719, 12.451], [4.893, 6.694, 9.204], [4.184, 2.996, 13.183], [5.501, 4.002, 9.18], [7.482, 7.176, 11.596], [2.304, 0.412, 14.519], [1.117, 7.121, 7.02], [8.453, 1.757, 10.869], [1.428, 1.684, 5.425], [7.371, 4.934, 5.178], [9.78, 4.975, 8.272], [1.867, 2.863, 11.45], [6.162, 5.963, 5.667], [6.855, 2.518, 6.03], [9.676, 9.382, 6.573], [8.59, 4.231, 7.446], [10.389, 1.69, 5.994], [5.211, 8.333, 9.129], [3.717, 4.89, 7.499], [0.492, 8.458, 6.328], [6.409, 7.643, 12.701], [9.375, 5.053, 9.823], [5.944, 2.444, 9.374], [9.064, 7.569, 11.724], [4.1, 9.595, 23.631], [3.114, 7.483, 12.676], [2.654, 1.09, 17.805], [9.747, 8.58, 18.063], [2.351, 3.194, 23.201], [2.351, 8.443, 23.199], [4.106, 4.749, 17.986], [7.602, 7.154, 23.568], [4.196, 9.854, 15.891], [4.1, 5.779, 22.1], [5.851, 8.442, 23.2], [7.924, 3.204, 16.411], [3.761, 4.855, 16.156], [2.523, 3.732, 18.65], [9.225, 5.527, 18.094], [0.604, 0.53, 22.1], [0.634, 6.368, 19.798], [2.573, 6.301, 17.878], [0.598, 4.345, 23.624], [5.85, 9.91, 21.811], [3.94, 10.184, 17.823], [6.072, 1.728, 19.452], [5.856, 7.24, 19.542], [8.321, 10.25, 13.615], [9.428, 1.906, 19.425], [4.06, 6.037, 19.993], [0.602, 7.155, 23.567], [4.102, 1.905, 23.573], [2.351, 4.659, 21.809], [7.656, 9.619, 17.494], [2.619, 6.494, 15.75], [9.353, 9.914, 21.807], [2.353, 1.932, 21.619], [9.354, 7.184, 21.613], [9.351, 3.192, 23.194], [0.602, 9.597, 23.625], [2.145, 1.945, 19.495], [7.598, 4.343, 23.62], [5.848, 1.93, 21.613], [7.602, 1.904, 23.564], [9.174, 7.047, 19.424], [2.506, 7.379, 19.49], [5.851, 7.182, 21.616], [4.262, 8.506, 19.075], [5.849, 3.193, 23.194], [9.35, 4.662, 21.806], [9.356, 1.934, 21.611], [0.6, 5.778, 22.099], [2.353, 7.181, 21.616], [7.601, 0.527, 22.098], [7.761, 3.123, 19.346], [4.101, 4.346, 23.627], [2.167, 5.987, 13.784], [7.6, 5.779, 22.099], [4.101, 0.528, 22.105], [0.58, 0.719, 19.963], [1.068, 5.014, 16.079], [5.934, 10.708, 17.993], [7.549, 5.966, 20.019], [4.121, 0.963, 19.912], [2.354, 9.907, 21.807], [9.352, 8.445, 23.196], [9.212, 8.584, 12.957], [4.101, 7.154, 23.571], [0.601, 1.904, 23.571], [5.848, 4.66, 21.805], [7.492, 8.358, 19.158], [7.601, 9.595, 23.624], [7.665, 0.683, 20.071], [4.796, 7.045, 15.508], [0.573, 2.361, 14.987], [2.653, 8.266, 14.561], [6.912, 7.873, 16.516], [6.92, 6.969, 14.132], [7.379, 4.466, 17.882], [8.099, 1.823, 14.361], [5.493, 3.274, 18.261], [9.389, 1.488, 16.009], [0.973, 4.284, 14.224], [1.777, 8.982, 18.328], [4.964, 7.0, 12.43], [7.524, 3.744, 14.439], [0.609, 4.498, 18.108], [0.909, 7.759, 16.374], [0.372, 10.282, 16.622], [6.53, 9.245, 13.082], [8.714, 0.775, 17.832], [10.905, 3.339, 19.825], [0.582, 8.942, 17.251], [10.241, 2.763, 17.558], [6.296, 6.837, 15.56], [5.836, 5.903, 18.111], [6.836, 5.401, 15.887], [5.428, 0.155, 11.817], [10.204, 0.313, 13.986], [2.84, 3.357, 14.051], [9.376, 4.362, 14.007]]}, "run_times": ["melt and quench of 2 cells with the learned potential PET-MAD, 64 runs (169 atoms): 2,249 to 5,240 s each on 4 vCPUs (AMD EPYC, Intel Xeon).", "r²SCAN relaxation, 126 runs (169 atoms): 118 to 813 s each on 16 vCPUs (AMD EPYC, Intel Xeon).", "HSE06 single point, 3 runs (169 atoms): 500 to 731 s each on 16 vCPUs (AMD EPYC)."]}